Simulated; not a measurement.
{"formula": "Ca2MnPd5Cu2", "space_group": "P4/mbm", "property": "electric field gradients and quadrupole couplings", "method": {"name": "r²SCAN", "program": "our DFT code", "known_error": "In our tests on 74 crystals, none a known magnet or with a U, 83 quadrupole couplings lay typically 10% from the measured ones, but small ones can be far off, and in four salts with nearly degenerate d orbitals Fe's Mössbauer splittings were mostly 1.6 to 3 times too large."}, "notes": ["The gradients are for atoms at rest. Vzz is the tensor's principal value of largest size. A coupling is the size of eQVzz/h, for the isotope's tabulated quadrupole moment Q (Stone, IAEA, INDC(NDS)-0833, 2021). A site's number counts its element's sites in the structure's order.", "The gradients are those of the magnetic state, whose order, uneven filling of the orbitals or slight distortion can give a site a gradient or an asymmetry that the structure's symmetry forbids. Where it makes a site's atoms differ, the largest is given. An NQR line leaves out the hyperfine field of that order, which would split it.", "The remaining notes are on the crystal's structure and ground state.", "r²SCAN can give a metal moments that are too large, or that the real one lacks, and can choose the wrong order."], "caution": "Some of these results are doubtful; see the notes after them.", "structure": {"cell": {"a": 9.434, "c": 3.788}, "sites": [["Ca", "4g", 0.1751, 0.6751, 0], ["Mn", "2a", 0, 0, 0], ["Pd", "2c", 0, 0.5, 0.5], ["Pd", "8j", 0.0649, 0.2026, 0.5], ["Cu", "4g", 0.3771, 0.8771, 0]], "relaxed_in": "r²SCAN", "starting_structure": "a calculated one from the Alexandria database"}, "values": {"sites": {"Ca": {"Vzz_1e21_V_per_m2": -1.2, "asymmetry": 0.01, "isotope": "43Ca", "quadrupole_coupling_size_MHz": 1.19, "highest_NQR_line_MHz": 0.254}, "Mn": {"Vzz_1e21_V_per_m2": -4.69, "asymmetry": 0.0, "isotope": "55Mn", "quadrupole_coupling_size_MHz": 37.4, "highest_NQR_line_MHz": 11.2}, "Pd1": {"Vzz_1e21_V_per_m2": -11.7, "asymmetry": 0.19, "isotope": "105Pd", "quadrupole_coupling_size_MHz": 186, "highest_NQR_line_MHz": 55.4}, "Pd2": {"Vzz_1e21_V_per_m2": -9.06, "asymmetry": 0.36, "isotope": "105Pd", "quadrupole_coupling_size_MHz": 145, "highest_NQR_line_MHz": 42.3}, "Cu": {"Vzz_1e21_V_per_m2": -6.17, "asymmetry": 0.33, "Vzz_axis": "along c", "isotope": "63Cu", "quadrupole_coupling_size_MHz": 32.8, "highest_NQR_line_MHz": 16.7}}}, "ground_state": {"method": "r²SCAN", "program": "our DFT code", "energy_above_hull_meV_per_atom": 65, "magnetic_order": "antiferromagnetic"}, "notes_on_the_results": {"notes": ["By Löwdin's projections, Cu's d orbitals hold 9.77 electrons, and dxy + dx²−y² − (dxz + dyz)/2 − dz² is +0.01, with z along the axis of Vzz. These counts move charge from anions to cations, so they compare only between sites with like neighbours, and to about 0.03 electron. A positive imbalance makes Vzz more positive, but uneven p orbitals, which aren't counted, often outweigh it.", "The gradient at Pd1 and Pd2 is what is left of large parts that cancel. In our repeats of gradients over 0.3 × 10²¹ V/m² that passed our other checks, our DFT code's and VASP's sizes differed by over a quarter at 3 of 36 sites of Pd and 12 of 55 of Pt.", "At Ca, Mn, Pd1 and Pd2, a coarser mesh of k-points may change the gradient by up to a quarter, or by 0.04 × 10²¹ V/m² where it is small."]}, "run_times": {"this_property": ["Our DFT code, r²SCAN single point with electric field gradients, 2 runs (40 atoms, spin-polarised): 72 s (72 k-points) and 2.2 min (144 k-points) on 16 vCPUs (Intel Xeon).", "Our DFT code, r²SCAN single point (40 atoms, 128 k-points, spin-polarised): 2.7 min on 16 vCPUs (Intel Xeon).", "Together these used 98 vCPU-minutes."]}}